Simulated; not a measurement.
{"formula": "La5In", "space_group": "Cmmm", "property": "electric field gradients and quadrupole couplings", "method": {"name": "r²SCAN", "program": "dft", "known_error": "In our tests on 74 crystals, 83 quadrupole couplings of various elements lay typically 10% from the measured ones, and within 25% four times in five, though small ones can be far off."}, "notes": ["The gradients are for atoms at rest. Vzz is the tensor's principal value of largest size. A coupling is the size of eQVzz/h, for the isotope's tabulated quadrupole moment Q (Stone, IAEA, INDC(NDS)-0833, 2021). A site's number counts its element's sites in the structure's order.", "Spin–orbit coupling is left out, which can move the gradients at and beside In. In our tests it moved some heavy elements' by next to nothing, and Bi's in Bi₂Se₃ by over half."], "caution": "Some of these results are doubtful; see the notes after them.", "values": {"sites": {"La1": {"Vzz_1e21_V_per_m2": 16.1, "asymmetry": 0.41, "isotope": "139La", "quadrupole_coupling_size_MHz": 80.1, "highest_NQR_line_MHz": 16.9}, "La2": {"Vzz_1e21_V_per_m2": 10.3, "asymmetry": 0.73, "isotope": "139La", "quadrupole_coupling_size_MHz": 51.3, "highest_NQR_line_MHz": 10.4}, "La3": {"Vzz_1e21_V_per_m2": -4.89, "asymmetry": 0.67, "isotope": "139La", "quadrupole_coupling_size_MHz": 24.3, "highest_NQR_line_MHz": 4.96}, "In": {"Vzz_1e21_V_per_m2": -4.52, "asymmetry": 0.7, "Vzz_axis": "along c", "isotope": "115In", "quadrupole_coupling_size_MHz": 84.5, "highest_NQR_line_MHz": 13.5}}}, "structure": {"cell": {"a": 5.029, "b": 16.082, "c": 5.066}, "sites": [["La", "2a", 0, 0, 0], ["La", "4i", 0, 0.3445, 0], ["La", "4j", 0, 0.167, 0.5], ["In", "2c", 0.5, 0, 0.5]], "relaxed_in": "r²SCAN", "starting_structure": "a calculated one from the Alexandria database"}, "ground_state": {"method": "r²SCAN", "program": "dft", "energy_above_hull_meV_per_atom": 39, "magnetic_order": "none"}, "notes_on_the_results": {"notes": ["By Löwdin's projections, In's p orbital along the axis of Vzz holds 0.80 electrons, and the two across it 0.75 each on average. These counts move charge from anions to cations, so they compare only between sites with like neighbours, and to about 0.03 electron. In our tests an imbalance of under 0.2 electron followed the gradient poorly.", "At La1, La2 and La3, a coarser mesh of k-points may change the gradient by up to a quarter, or by 0.04 × 10²¹ V/m² where it is small."]}, "run_times": {"this_property": ["r²SCAN single point with electric field gradients, 2 runs (6 atoms): 8 s (972 k-points) and 18 s (1,944 k-points) on 16 vCPUs (AMD EPYC).", "r²SCAN single point (6 atoms, 400 k-points): 23 s on 4 vCPUs (AMD EPYC).", "Together these used 8.5 vCPU-minutes."]}}